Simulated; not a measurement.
{"formula": "RbBaHgBi", "space_group": "F-43m", "property": "effective masses", "method": {"name": "r²SCAN+rVV10 without spin–orbit coupling or phonons, as the bare bands' conductivity masses, averaged over each edge's carriers at 300 K", "program": "The DFT code and BoltzTraP2 26.3.1"}, "notes": ["The distance to the next band is the least at one k-point, among the states within 0.1 eV of the edge.", "Spin–orbit coupling on its heavy atoms can change the masses markedly.", "Coordinates of k are in the reciprocal axes of the conventional cell.", "The remaining notes are on the crystal's structure and ground state.", "The ground state's two gaps alone don't show whether spin–orbit coupling has inverted the bands.", "Without spin–orbit coupling, the gap in r²SCAN+rVV10 of a compound of Pb, Bi or Po can be far wider than the real one, as it is in PbTe and Bi₂Te₃.", "With spin–orbit coupling a gap in r²SCAN+rVV10 is usually too narrow, unless the bands are inverted, so it needn't be nearer the real one than the gap without."], "caution": "Some of these results are doubtful; see the notes after them.", "structure": {"cell": {"a": 8.462}, "sites": [["Rb", "4a", 0, 0, 0], ["Ba", "4b", 0.5, 0.5, 0.5], ["Hg", "4c", 0.25, 0.25, 0.25], ["Bi", "4d", 0.75, 0.75, 0.75]], "relaxed_in": "r²SCAN+rVV10", "starting_structure": "a calculated one from the Open Quantum Materials Database"}, "values": {"electron_mass_mₑ": 0.2, "electron_density_of_states_mass_mₑ": 1.1, "effective_density_of_conduction_states_at_300_K_per_cm3": 3e+19, "conduction_bottom_at": "near k = (0.44, 0, 0)", "distance_to_the_next_conduction_band_eV": 1.07, "hole_mass_mₑ": 0.4, "hole_density_of_states_mass_mₑ": 2.0, "effective_density_of_valence_states_at_300_K_per_cm3": 7.2e+19, "valence_top_at": "near k = (0.41, 0.41, 0.41)", "distance_to_the_next_valence_band_eV": 0.4}, "ground_state": {"method": "r²SCAN+rVV10", "program": "dft", "energy_above_hull_meV_per_atom": 9, "magnetic_order": "none"}, "notes_on_the_results": {"on_the_method": {"known_error": "Spin–orbit coupling takes much of this crystal's gap, so these masses can be far off, which our tests don't cover."}}, "run_times": {"this_property": ["r²SCAN+rVV10 single point with band energies, 5 runs (4 atoms, 4×4×4 k-mesh): from 3 s (bands at 1 k-point) to 10 s (bands at 256 k-points) on 4 vCPUs (AMD EPYC), summing to 35 s.", "r²SCAN+rVV10 single point with band energies, 2 runs (4 atoms, 4×4×4 k-mesh, bands at 320 k-points): 5 to 14 s each on 16 vCPUs.", "BoltzTraP2, band interpolation and Boltzmann transport (4 atoms, 5 bands, 580 irreducible k-points): 16 s on 4 vCPUs (Intel Xeon).", "Together these used 8.5 vCPU-minutes."]}}